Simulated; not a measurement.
{"film": "amorphous InGaZnO₄ of low density (5.24 g/cm³)", "defect": "one added H", "method": "Plane-wave PAW DFT in VASP 6.6.1, with the potentials In_d, Ga_d_GW, Zn, O and H, at 450 eV, in a periodic amorphous cell of about 72 metal atoms, made self-consistent at the one k-point (¼, ¼, ¼). Each run begins with a rough one in PBEsol, which in a charged cell gives a BRMIX warning, as it starts from neutral atoms. Every run is a single point at a structure that r²SCAN relaxed in our DFT code, in a cell that a learned potential had quenched. A defect's structure is a minimum from a search about one site. It needn't be the lowest there, nor its charge the stable one. The cell has one defect for about 100 O, and a uniform background cancels any charge. Its O are matched to the perfect film's by the least movement, which also names any vacant site, and a distance from the defect is from the nearest of that site and its H. r²SCAN and LAK are meta-GGAs, and HSE06 is a screened hybrid. A quadrupole coupling, as NMR sees it, is C_Q = eQV_zz/h, where V_zz is the largest principal value in size of the electric field gradient at the nucleus, with the atoms at rest and no spin. η is that tensor's asymmetry, from 0 to 1, and near 1 the sign of C_Q means little. Q is 2.85783 for ²H, −25.58 for ¹⁷O, 772 for ¹¹⁵In, 107 for ⁷¹Ga and 122 for ⁶⁷Zn, in mb (Pyykkö, Mol. Phys. 116, 1328, 2018), the last good to 8%. The cores are frozen, so their polarisation is left out. The atoms described are any H, any hydroxyl's O, the nearest metal to any H on metal and, where electrons are trapped, the nearby metal or pair of metals whose spheres gain most s electrons in r²SCAN. Beside an H, those must also match the metals that hold the electrons in our DFT code. If that leaves no O or no metal, the most changed one is added, which is that within 4 Å whose 1s level the defect moves most, up or down. In, Ga and Zn count as bonded to O within 2.65, 2.35 and 2.5 Å, and to H within 2.45, 2.2 and 2.25, and H to O within 1.3.", "film's_making": "The film is modelled by 8 cubic, periodic and stoichiometric cells of 168 atoms, with no surface and no hydrogen of their own. A learned potential cooled each from a melt, at 10 K/ps from 1,900 to 700 K, in a swollen box that it then released, which left it less dense, with wider voids. r²SCAN relaxed the cells to zero pressure, though a cube keeps a shear stress of about 1 GPa, and aged them: it put a vacancy (neutral, and +2) or a proton at each O, or a hydride beside each metal atom, relaxed, undid that and relaxed again, and kept any form that was over 0.04 eV lower with no O–O or metal–metal bond. A wider search can still find lower ones. A sputtered or ALD film isn't made so, and its structure may differ.", "known_errors": "Against PySCF's r²SCAN with all electrons in 11 small molecules, the gradients at In, Ga and Zn were on average 10 to 12% too small with the usual potentials, and 2 to 4% with semicore ones, which free the next s and p shells. With either they were about 4% too small at O, and 3% too large at H. In four cells of amorphous InGaZnO₄, semicore potentials raised In's by 10%, Ga's by 9% and Zn's by 4%. No value here is corrected for that. In five defects' cells with the usual potentials, a cutoff of 600 eV or four k-points moved an element's in r²SCAN by under 1% on average. No larger cell was tried, and no second code has repeated a film.", "lab_check": "Against seven measured couplings of Zn, Ga and O in crystalline oxides and hydroxides, r²SCAN's median miss was 20%, which misses our bar of 15%, LAK's 20% and HSE06's 18%. r²SCAN's were 20 to 26% too small at three Ga, 43% at the one Zn, and up to 17% too large at three O. With semicore potentials, which we tried afterwards, its median miss was 18%. We found none at In or H, or in a film.", "series": "Quadrupole couplings: added H atoms in amorphous InGaZnO₄ of low density (5.24 g/cm³)", "cell": {"name": "cell 1, site 167", "atoms_with_no_defect": "In24 Ga24 Zn24 O96", "side_Å": 13.43, "film's_density_g/cm³": 5.24}, "charge": "+1", "hydrogen_is": "a hydroxyl", "atoms_within_4_Å_of_the_defect_or_described_below,_by_their_numbers_in_this_cell,_xyz_in_Å": "H 168: 0.00 0.00 0.00; O 99: -0.47 0.36 -0.77; O 97: 2.04 0.95 -0.39; In 22: 1.30 0.43 -2.22; O 159: -0.87 -2.51 -0.01; In 0: -1.58 -1.39 -1.65; In 18: -2.13 1.70 -0.17; Zn 67: 1.09 2.51 0.08; O 167: -2.15 -0.05 2.24; O 73: -3.10 -0.17 -0.69; O 145: -0.65 3.12 0.47; O 134: 0.02 -1.18 -3.05; Zn 51: -0.81 -0.84 3.45; O 80: 0.46 -2.16 2.91; In 3: 0.36 -3.45 1.26; O 85: -2.05 2.73 -1.93; O 104: 2.81 -0.92 -2.59", "nuclei": [{"nucleus": "²H of atom 168", "is": "a hydroxyl's H", "neighbours_(and_how_many_O_each_metal_has)": "nearest O at 0.969 and 2.28 Å; its O has In at 2.22 Å (5 O), In at 2.25 Å (6 O), In at 2.30 Å (5 O)", "C_Q_MHz": {"r²SCAN": 0.293, "LAK": 0.292, "HSE06": 0.294}, "η": {"r²SCAN": 0.04, "LAK": 0.04, "HSE06": 0.04}}, {"nucleus": "¹⁷O of atom 99", "is": "a hydroxyl's O", "neighbours_(and_how_many_O_each_metal_has)": "In at 2.22 Å (5 O), In at 2.25 Å (6 O), In at 2.30 Å (5 O); H at 0.969 Å", "from_the_defect_Å": 0.97, "in_the_perfect_film": "In at 2.07 Å (5 O), In at 2.11 Å (5 O), In at 2.12 Å (6 O)", "moved_from_there_Å": 0.39, "in_the_perfect_film_in_r²SCAN": {"C_Q_MHz": 4.71, "η": 0.55}, "C_Q_MHz": {"r²SCAN": -6.36, "LAK": -6.69, "HSE06": -6.27}, "η": {"r²SCAN": 0.44, "LAK": 0.41, "HSE06": 0.46}}, {"nucleus": "¹¹⁵In of atom 22", "is": "the most changed metal within 4 Å", "neighbours": "O at 2.05, 2.05, 2.06, 2.21 and 2.30 Å; nearest metal Zn at 3.12 Å", "from_the_defect_Å": 2.61, "in_the_perfect_film": "O at 2.06, 2.08, 2.09, 2.11 and 2.23 Å; nearest metal Zn at 3.01 Å", "moved_from_there_Å": 0.1, "in_the_perfect_film_in_r²SCAN": {"C_Q_MHz": 200, "η": 0.46}, "C_Q_MHz": {"r²SCAN": -230, "LAK": -227, "HSE06": -245}, "η": {"r²SCAN": 0.72, "LAK": 0.73, "HSE06": 0.72}}], "other_atoms_within_4_Å": {"columns": "the atom (and its neighbours), its distance from the defect in Å, C_Q in MHz in the perfect film in r²SCAN, the same here in r²SCAN, LAK and HSE06, and η here in r²SCAN", "rows": ["O 97 (In2Zn) 2.28 3.05 3.21 2.91 3.33 0.47", "O 159 (In3) 2.66 -4.83 -4.93 -4.44 -5.25 0.73", "In 0 (6 O) 2.68 -143 -50 -48 -50 0.68", "In 18 (5 O) 2.73 167 202 200 212 0.61", "Zn 67 (4 O, was 3 O) 2.74 46.6 42.1 42.5 42.8 0.61", "O 167 (InGaZn) 3.10 4.67 4.23 4.00 4.39 0.73", "O 73 (In3Ga) 3.18 -3.14 -2.56 -2.48 -2.58 0.87", "O 145 (InZn3) 3.22 1.40 1.29 1.22 1.37 0.94", "O 134 (In3Zn) 3.27 -2.34 -2.12 -1.93 -2.30 0.52", "Zn 51 (4 O) 3.64 25.8 24.1 24.6 24.7 0.96", "O 80 (InGaZn) 3.65 4.90 4.97 4.55 5.14 0.51", "In 3 (5 O) 3.69 350 325 320 343 0.47", "O 85 (InZn2) 3.92 -4.35 -4.72 -4.34 -4.99 0.84", "O 104 (In2Ga) 3.93 4.24 4.34 3.92 4.59 0.83"]}, "run_times": ["r²SCAN ground state, with core levels and field gradients, in VASP, 2 runs (168 to 169 atoms): 754 to 1,159 s each on 16 vCPUs (AMD EPYC).", "LAK ground state, with core levels and field gradients, in VASP (169 atoms): 902 s on 16 vCPUs (Intel Xeon).", "HSE06 ground state, with core levels and field gradients, in VASP (169 atoms): 3,423 s on 16 vCPUs (AMD EPYC)."]}